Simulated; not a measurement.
{"material": "amorphous SiO₂/largely crystalline HfO₂ with an oxide layer of 50% Mg and 50% V, at 3.6×10¹⁴ cations/cm²", "family": "thinner and thicker dipole layers between amorphous silica and largely crystalline hafnia", "design": {"dopant": "V", "codopant": "Mg", "share": 50, "cations": 4}, "added_cations_1e14_per_cm2": {"Mg": 1.81, "V": 1.81}, "method": "Learned potentials made this structure. NEP89 quenched the two films, and PET-MAD relaxed them, and then, with every mass set to 25 u, melted the middle of the stack at 5000 K, held it at 3200 K for 4.5 ps, cooled it to 1400 K in 9 ps and then to 100 K, and relaxed it. r²SCAN at 500 eV (PAW, Γ point, dipole correction) then relaxed it for up to 12 steps, towards 0.12 eV/Å. Atoms tagged 0 stayed where the potentials put them, and those tagged 2 moved as one body. The undoped stacks' and crystalline oxides' values were calculated beforehand in the DFT code, with the same PAW files. A threshold shift is the vacuum step of a blank, which is the same stack with a layer of HfO₂, less this stack's. The blank's layer has as many cations as this one. What HSE06 adds to the blank is taken from a blank with eight. No cell was tested for whether bonds still join the silica to the hafnia.", "check_against_measurements": "At this dose the method failed its check. With La, Al and Y, mean shifts from the blank were 0.165 V off, where predicting no shift gives 0.166, though the three came out in the measured order. From the stack with no layer, which wasn't the check's zero, they were 0.05 V off. The measured values were interpolated or scaled from other doses, and the other elements and quantities are unchecked at this one. Measured with Mg alone, in other stacks: −0.2 V (Ritzenthaler et al., ICICDT 2015) and −0.5 V (Sato et al., VLSI Symposium 2008), both at unknown doses. No measured shift was compared for V.", "limits": "There is no silicon channel, gate metal or fixed charge, and the layer was put at the interface by hand. The potentials have no explicit long-range electrostatics. PET-MAD's energies favour large dipoles more than r²SCAN's do, so it probably exaggerates differences between layers. The slab's free faces can set its gap. The melt's height is fixed by an assumed volume for each oxide, which the added thickness mostly repeats.", "note": "This is one small glass. Its step scatters from glass to glass by 0.6 to 1.2 V, depending on the layer, so only the mean of many is a prediction. A state's shares are as the DFT code divides it among the atoms, and another division would give other shares.", "zero_of_the_shifts": "The blank only adds HfO₂ to HfO₂, which should shift nothing, yet its vacuum step lies 0.21 ± 0.05 V from that of the stack with no layer, for an unknown cause. So the zero of these shifts is unsure by about that much, and those from the blank were mostly more negative than the measured ones. This layer's mean shift is negative from the blank and positive from the stack with no layer, so the calculation doesn't show which way it moves a threshold.", "threshold_shift_of_all_cells_V": {"mean": -0.188, "standard_error": 0.069, "cells": 125, "mean_from_the_stack_with_no_layer": 0.022}, "r2SCAN": {"vacuum_step_hafnia_less_silica_eV": -0.893, "slab_gap_eV": 2.621, "highest_filled_state_shares": {"O": 0.93, "Si": 0.0, "Hf": 0.06, "Mg": 0.0, "V": 0.0}, "lowest_empty_state_shares": {"O": 0.27, "Si": 0.01, "Hf": 0.03, "Mg": 0.0, "V": 0.7}, "threshold_shift_V": -0.536, "largest_force_left_eV_per_angstrom": 0.075, "dopants": {"Mg": {"effective_coordination_number": 4.04, "oxygen_bond_angstrom": 1.993, "share_of_its_oxygens_on_Si": 0.62, "share_of_its_oxygens_on_Hf": 0.25}, "V": {"effective_coordination_number": 3.91, "oxygen_bond_angstrom": 1.743, "share_of_its_oxygens_on_Si": 0.4, "share_of_its_oxygens_on_Hf": 0.6}}, "Si_O_Si_bridges": 44, "oxygens_on_one_Si": 8, "O_O_bonds": 0}, "structure_from_the_learned_potentials": {"cell_angstrom": [10.5, 10.5, 28.0], "elements": "O O O O O Si Si O O O O O O O Si O O Si O O O Si Si Si Si O O Si O O O Si O Si O O O O O O O Si O O O Si O Si O O Si Si O O Si O Si O O Si Si O O O Si O Si O O Si O Si O O O O Hf Hf O Hf Hf O O O O O O O O Hf O O Hf Hf O Hf O Hf Hf O O O Hf O Hf Hf O Hf O Hf O O O O Hf O Hf Hf O Hf O Hf O Hf O O O O O O O O O O O O O O O Hf Hf Hf O O O Mg O O O Mg O V O O V", "tags": "00010000110000011110000101110100111110010010011010111110110100111001111021121221221111122221212221111121122211212212122211121112221211222121211211111111111", "positions_angstrom": [[8.595, 2.858, 5.365], [7.49, 2.323, 7.675], [4.572, 2.184, 7.959], [3.0, 7.709, 13.392], [8.938, 7.068, 8.616], [7.246, 3.088, 6.266], [4.482, 1.883, 6.37], [7.182, 4.684, 6.548], [7.454, 3.532, 11.882], [3.39, 0.711, 9.903], [0.291, 10.341, 8.029], [3.583, 8.041, 5.913], [9.866, 8.601, 6.323], [5.073, 6.066, 6.477], [10.054, 2.414, 5.967], [10.051, 4.688, 11.738], [1.982, 7.927, 16.84], [4.813, 1.388, 9.368], [3.727, 2.512, 14.746], [5.875, 2.416, 5.686], [7.478, 7.368, 6.514], [3.532, 6.531, 6.517], [8.811, 2.454, 8.597], [3.967, 8.64, 12.413], [6.568, 6.095, 7.051], [8.839, 3.654, 9.64], [1.578, 9.242, 10.186], [2.309, 2.651, 13.96], [2.935, 6.519, 8.037], [3.316, 4.62, 10.064], [10.207, 0.818, 5.629], [3.209, 9.513, 6.5], [2.579, 3.165, 12.437], [0.442, 8.853, 11.244], [1.773, 9.564, 15.057], [1.516, 1.265, 13.706], [8.848, 1.09, 9.513], [2.65, 5.409, 5.703], [6.499, 6.269, 8.672], [5.434, 2.439, 10.463], [4.184, 0.282, 6.125], [2.167, 3.931, 6.244], [0.976, 5.708, 9.712], [8.343, 9.506, 8.142], [10.048, 2.59, 7.577], [7.653, 6.834, 9.653], [1.304, 3.363, 14.994], [9.527, 10.202, 9.039], [7.97, 5.81, 10.807], [0.786, 3.398, 5.541], [3.265, 4.436, 11.693], [1.853, 10.234, 13.564], [9.627, 9.411, 10.429], [3.916, 8.647, 10.763], [0.7, 5.786, 11.32], [2.064, 4.099, 7.878], [3.086, 9.624, 9.707], [3.31, 10.079, 12.837], [1.741, 9.798, 5.905], [8.585, 4.356, 11.078], [8.673, 8.107, 7.347], [3.147, 9.31, 8.103], [0.197, 7.301, 11.551], [2.335, 5.995, 15.458], [7.022, 8.462, 12.189], [3.262, 2.797, 5.839], [2.335, 5.307, 8.949], [7.122, 8.134, 10.511], [5.765, 0.155, 9.122], [5.852, 3.046, 11.929], [5.497, 8.197, 12.716], [0.245, 10.005, 6.439], [4.01, 2.808, 22.569], [7.962, 6.083, 18.405], [2.126, 5.575, 12.078], [1.568, 2.807, 22.629], [6.307, 9.798, 16.697], [2.717, 4.557, 22.204], [9.218, 8.056, 20.615], [8.982, 1.25, 18.478], [0.129, 6.306, 21.105], [9.258, 9.812, 22.565], [2.507, 9.683, 18.589], [5.236, 6.416, 18.993], [2.784, 6.295, 18.705], [5.044, 9.779, 18.926], [2.204, 1.249, 17.296], [9.258, 2.811, 22.567], [6.816, 2.809, 22.622], [2.716, 1.056, 22.203], [6.497, 1.059, 20.804], [4.975, 8.066, 16.801], [7.963, 4.558, 22.196], [1.036, 9.885, 17.174], [1.568, 9.805, 22.628], [0.131, 2.808, 21.099], [9.22, 1.065, 20.611], [0.937, 2.78, 16.855], [3.834, 0.923, 18.505], [7.451, 0.325, 17.884], [2.343, 4.095, 17.606], [10.229, 9.783, 18.898], [2.717, 8.055, 22.205], [4.896, 0.914, 16.831], [1.382, 5.933, 17.359], [5.379, 6.309, 21.095], [6.493, 4.559, 20.805], [7.964, 8.058, 22.197], [5.79, 1.921, 13.053], [4.125, 4.611, 18.444], [3.97, 1.059, 20.617], [7.299, 8.34, 17.739], [6.817, 6.309, 22.62], [4.01, 9.811, 22.574], [9.067, 7.96, 18.484], [3.968, 8.063, 20.618], [3.77, 8.08, 18.453], [7.966, 1.059, 22.194], [1.245, 1.058, 20.813], [0.132, 9.806, 21.098], [10.329, 4.592, 16.929], [9.109, 4.469, 18.535], [4.712, 2.747, 18.976], [5.379, 2.808, 21.096], [4.84, 4.357, 12.142], [7.962, 2.959, 18.317], [0.023, 2.824, 18.941], [1.243, 4.559, 20.818], [1.57, 6.306, 22.635], [4.013, 6.309, 22.571], [7.69, 6.571, 15.631], [6.818, 9.809, 22.623], [8.148, 7.734, 13.034], [10.213, 1.064, 16.84], [9.214, 4.564, 20.612], [3.966, 4.563, 20.615], [9.258, 6.308, 22.576], [10.491, 6.402, 18.886], [1.245, 8.053, 20.816], [8.812, 7.934, 14.928], [5.379, 9.81, 21.099], [6.378, 6.498, 17.149], [5.263, 4.887, 16.891], [6.495, 8.06, 20.806], [9.93, 8.418, 16.723], [7.166, 10.191, 10.173], [0.651, 9.602, 12.647], [6.763, 1.961, 15.352], [0.361, 7.324, 14.469], [7.108, 0.506, 13.779], [7.264, 10.065, 12.1], [1.971, 7.516, 14.864], [5.356, 10.404, 14.688], [7.743, 9.6, 15.175], [5.19, 1.549, 15.105]]}, "structure_after_r2SCAN": {"cell_angstrom": [10.5, 10.5, 28.0], "elements": "O O O O O Si Si O O O O O O O Si O O Si O O O Si Si Si Si O O Si O O O Si O Si O O O O O O O Si O O O Si O Si O O Si Si O O Si O Si O O Si Si O O O Si O Si O O Si O Si O O O O Hf Hf O Hf Hf O O O O O O O O Hf O O Hf Hf O Hf O Hf Hf O O O Hf O Hf Hf O Hf O Hf O O O O Hf O Hf Hf O Hf O Hf O Hf O O O O O O O O O O O O O O O Hf Hf Hf O O O Mg O O O Mg O V O O V", "tags": "00010000110000011110000101110100111110010010011010111110110100111001111021121221221111122221212221111121122211212212122211121112221211222121211211111111111", "positions_angstrom": [[8.595, 2.858, 5.365], [7.49, 2.323, 7.675], [4.572, 2.184, 7.959], [3.112, 7.768, 13.302], [8.938, 7.068, 8.616], [7.246, 3.088, 6.266], [4.482, 1.883, 6.37], [7.182, 4.684, 6.548], [7.497, 3.523, 11.853], [3.381, 0.736, 9.9], [0.291, 10.341, 8.029], [3.583, 8.041, 5.913], [9.866, 8.601, 6.323], [5.073, 6.066, 6.477], [10.054, 2.414, 5.967], [10.084, 4.686, 11.745], [2.115, 8.03, 16.722], [4.806, 1.384, 9.35], [3.789, 2.57, 14.624], [5.875, 2.416, 5.686], [7.478, 7.368, 6.514], [3.532, 6.531, 6.517], [8.811, 2.454, 8.597], [4.073, 8.717, 12.359], [6.568, 6.095, 7.051], [8.869, 3.663, 9.628], [1.644, 9.196, 10.179], [2.374, 2.704, 13.837], [2.935, 6.519, 8.037], [3.371, 4.664, 10.019], [10.207, 0.818, 5.629], [3.209, 9.513, 6.5], [2.661, 3.162, 12.3], [0.489, 8.845, 11.222], [1.897, 9.644, 14.956], [1.555, 1.329, 13.602], [8.832, 1.083, 9.502], [2.65, 5.409, 5.703], [6.499, 6.269, 8.672], [5.494, 2.447, 10.388], [4.184, 0.282, 6.125], [2.167, 3.931, 6.244], [0.981, 5.685, 9.721], [8.343, 9.506, 8.142], [10.048, 2.59, 7.577], [7.657, 6.833, 9.647], [1.386, 3.478, 14.829], [9.527, 10.202, 9.039], [7.999, 5.817, 10.801], [0.786, 3.398, 5.541], [3.331, 4.472, 11.635], [1.929, 10.304, 13.464], [9.677, 9.405, 10.411], [4.024, 8.687, 10.714], [0.737, 5.785, 11.333], [2.064, 4.099, 7.878], [3.131, 9.636, 9.696], [3.384, 10.155, 12.741], [1.741, 9.798, 5.905], [8.625, 4.369, 11.07], [8.673, 8.107, 7.347], [3.147, 9.31, 8.103], [0.245, 7.299, 11.552], [2.498, 6.079, 15.366], [7.11, 8.554, 12.12], [3.262, 2.797, 5.839], [2.335, 5.307, 8.949], [7.143, 8.157, 10.462], [5.697, 0.118, 9.041], [5.888, 3.076, 11.848], [5.603, 8.288, 12.689], [0.245, 10.005, 6.439], [4.155, 2.948, 22.403], [8.103, 6.2, 18.197], [2.181, 5.584, 12.059], [1.714, 2.947, 22.464], [6.42, 9.922, 16.58], [2.863, 4.697, 22.038], [9.363, 8.196, 20.449], [9.13, 1.38, 18.318], [0.274, 6.446, 20.939], [9.404, 9.952, 22.399], [2.662, 9.811, 18.436], [5.39, 6.552, 18.822], [2.936, 6.413, 18.574], [5.198, 9.912, 18.742], [2.341, 1.381, 17.157], [9.403, 2.951, 22.402], [6.962, 2.949, 22.456], [2.862, 1.196, 22.037], [6.643, 1.199, 20.638], [5.097, 8.19, 16.63], [8.109, 4.698, 22.03], [1.179, 10.021, 17.052], [1.713, 9.945, 22.462], [0.276, 2.948, 20.933], [9.366, 1.205, 20.446], [1.074, 2.914, 16.714], [3.979, 1.061, 18.344], [7.613, 0.442, 17.726], [2.493, 4.211, 17.457], [10.376, 9.919, 18.746], [2.862, 8.195, 22.039], [5.032, 1.049, 16.679], [1.523, 6.048, 17.249], [5.524, 6.449, 20.929], [6.639, 4.699, 20.64], [8.11, 8.198, 22.031], [5.774, 1.931, 12.94], [4.276, 4.736, 18.28], [4.115, 1.199, 20.452], [7.415, 8.459, 17.611], [6.963, 6.449, 22.455], [4.156, 9.951, 22.409], [9.188, 8.086, 18.333], [4.114, 8.203, 20.452], [3.913, 8.199, 18.301], [8.112, 1.199, 22.029], [1.391, 1.198, 20.648], [0.278, 9.946, 20.932], [10.48, 4.726, 16.784], [9.243, 4.599, 18.372], [4.864, 2.883, 18.812], [5.525, 2.948, 20.93], [4.909, 4.401, 12.066], [8.108, 3.083, 18.159], [0.171, 2.96, 18.776], [1.389, 4.699, 20.652], [1.715, 6.446, 22.47], [4.158, 6.449, 22.406], [7.816, 6.713, 15.453], [6.963, 9.949, 22.457], [8.298, 7.872, 12.907], [10.362, 1.192, 16.686], [9.36, 4.705, 20.447], [4.111, 4.703, 20.449], [9.404, 6.448, 22.411], [10.623, 6.53, 18.745], [1.391, 8.193, 20.65], [8.958, 8.074, 14.806], [5.524, 9.95, 20.934], [6.503, 6.626, 16.965], [5.404, 5.006, 16.723], [6.64, 8.2, 20.64], [10.06, 8.549, 16.59], [7.13, 10.193, 10.052], [0.704, 9.644, 12.599], [6.858, 2.155, 15.15], [0.491, 7.391, 14.391], [7.245, 0.611, 13.648], [7.319, 10.153, 11.972], [2.098, 7.596, 14.788], [5.515, 10.501, 14.581], [7.892, 9.734, 15.05], [5.306, 1.659, 14.935]]}, "run_times": ["melt and quench of 2 cells with the learned potential PET-MAD, 64 runs (155 atoms): 1,816 to 5,618 s each on 4 vCPUs (AMD EPYC, Intel Xeon).", "r²SCAN relaxation, 128 runs (155 atoms): 90 to 798 s each on 16 vCPUs (AMD EPYC, Intel Xeon).", "HSE06 single point, 4 runs (155 atoms): 434 to 780 s each on 16 vCPUs (AMD EPYC)."]}